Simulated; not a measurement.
{"formula": "HgRhF6", "space_group": "R-3", "property": "dielectric response", "method": {"name": "r²SCAN finite displacements for the vibrations and the Born charges, by forces and Berry phases, and HSE06 perturbation theory for the electronic permittivity, at 0 K, in its magnetic order and averaged over that order's domains", "program": "dft", "known_error": "In our tests of this method on magnetic insulators in which HSE06 gave a value, most of them with a U, the electronic permittivity was typically 5% from the measured one (12 crystals, whose mean errors reached 10%), and the static one typically 7% (15, many measured at room temperature, whose mean errors reached 21%), but no tested crystal had a moment on a 4d or 5d metal."}, "notes": ["Perturbation theory here doesn't take r²SCAN with spin, so the electronic permittivity is HSE06's, on the same structure.", "The indices and the reflectance, at normal incidence, hold well below the gap and above the vibrations, and the polarisability is by Clausius and Mossotti's relation. A single permittivity is a mean over directions, and the single index and the reflectance follow from the mean electronic permittivity. The principal indices are listed lowest first, and the birefringence is their spread.", "Tensors have x along a and y in the plane of a and b, and a Born tensor is that of the atom at its site's listed position, with a row for each direction of the field.", "The listed frequencies are harmonic, at Γ and transverse, with each degenerate set given once. Stability away from Γ wasn't calculated.", "The values leave out spin–orbit coupling.", "The remaining notes are on the crystal's structure and ground state.", "The magnetic orders were compared without spin–orbit coupling, which is strong on Rh, and can change which is lowest.", "r²SCAN can choose the wrong magnetic order, or give one to a crystal that really has none."], "caution": "Some of these results are doubtful; see the notes after them.", "values": {"static_permittivity": 7.2, "electronic_permittivity": 3.04, "ionic_permittivity": 4.16, "refractive_index": 1.74, "principal_refractive_indices": [1.725, 1.725, 1.78], "birefringence": 0.055, "reflectance_below_the_gap": 0.073, "electronic_polarisability_Å3_per_formula_unit": 10.8, "static_permittivity_tensor": [[6.75, 0, 0], [0, 6.75, 0], [0, 0, 8.1]], "electronic_permittivity_tensor": [[2.98, 0, 0], [0, 2.98, 0], [0, 0, 3.17]], "born_charges_e": [{"site": "Hg", "mean": 2.95, "tensor": [[2.83, 0.37, 0], [-0.37, 2.83, 0], [0, 0, 3.21]]}, {"site": "Rh", "mean": 3.67, "tensor": [[3.54, -0.79, 0], [0.79, 3.54, 0], [0, 0, 3.93]]}, {"site": "F", "mean": -1.1, "tensor": [[-0.64, -0.25, -0.2], [-0.39, -1.48, -0.86], [-0.31, -0.81, -1.19]]}], "infrared_active_frequencies_cm-1": [101, 105, 189, 253, 308, 333, 553, 560], "permittivity_that_each_adds": [1.79, 1.21, 0.01, 0.02, 0.06, 0.1, 0.61, 0.35], "other_optical_frequencies_cm-1": [102, 178, 189, 248, 324, 584], "highest_polar_longitudinal_frequency_cm-1": 650}, "structure": {"cell": {"a": 5.146, "c": 14.646}, "sites": [["Hg", "3a", 0, 0, 0], ["Rh", "3b", 0, 0, 0.5], ["F", "18f", 0.0202, 0.3784, 0.0899]], "relaxed_in": "r²SCAN", "starting_structure": "a calculated one from the Materials Project"}, "ground_state": {"method": "r²SCAN", "program": "dft", "energy_above_hull_meV_per_atom": 0, "magnetic_order": "antiferromagnetic", "kind_of_order_is_decided_in_this_method": false}, "notes_on_the_results": {"notes": ["Of the 4.16 that the ions add to the mean permittivity, 1.79 comes from the vibration at 101 cm⁻¹ (kinetic energy 44% Hg, 38% F and 18% Rh), 1.21 from that at 105 cm⁻¹ (47% Hg, 39% F and 15% Rh) and 0.61 from that at 553 cm⁻¹ (70% F and 30% Rh). The polar vibrations' mean frequency, weighted by what each adds and taken over inverse squares, is 120 cm⁻¹.", "The lowest optical vibration's kinetic energy is 44% Hg, 38% F and 18% Rh, and the highest one's 100% F.", "Where the gap without exact exchange is narrow or closed, as it is here, HSE06's electronic permittivity can be far off.", "The structure's symmetry forbids piezoelectricity.", "For comparison, the crystal was relaxed again and calculated wholly in PBEsol, with a U of 3.5 eV on Rh. Its volume there is 1.4% larger. Its gap on the k-mesh is then 0.94 eV. That gives a mean electronic permittivity of 3.74 and a static one of 7.91, with the lowest vibration at 100 cm⁻¹. That relaxation, and any run in PBEsol with phonons or Berry phases, count in this record's times, but not in its values.", "The remaining notes are on the crystal's structure and ground state.", "The magnetic order is undecided, since the lowest states are too close to rank with confidence.", "The gap depends on the order: in r²SCAN and on the same k-points, another state, with a net moment of 1.0 μB per formula unit, has a gap that is 0.10 eV narrower.", "Without a U, the gap in r²SCAN of a compound with moments on an open d shell can be several times too narrow."]}, "run_times": {"this_property": ["r²SCAN finite-difference Γ-point phonons with their ground state (16 atoms, 196 k-points, spin-polarised): 38 min on 16 vCPUs (Intel Xeon).", "r²SCAN single point with Berry-phase polarisation, 25 runs (16 atoms, 245 k-points, spin-polarised): 51 s to 2.3 min each on 16 vCPUs (Intel Xeon), summing to 39 min.", "HSE06 single point (16 atoms, 48 k-points, spin-polarised): 2.0 min on 16 vCPUs (Intel Xeon).", "HSE06 DFPT permittivity and Born charges with their ground state (16 atoms, 48 k-points, further k-points of its own for the field's response, spin-polarised): 9.8 min on 32 vCPUs (Intel Xeon).", "PBEsol+U single point, 4 runs (16 atoms, spin-polarised): from 9 s (24 k-points, light settings) to 17 s (48 k-points) on 4 vCPUs (AMD EPYC), summing to 52 s.", "PBEsol+U single point, 2 runs (16 atoms, spin-polarised): 16 s (192 k-points) and 23 s (196 k-points) on 16 vCPUs (AMD EPYC).", "PBEsol+U search for the lowest filling of the orbitals, 2 runs (16 atoms, 18 k-points, spin-polarised, light settings): 6 to 54 s each on 4 vCPUs (AMD EPYC).", "PBEsol+U relaxation (16 atoms, 90 k-points, spin-polarised, 7 steps): 23 s on 16 vCPUs (AMD EPYC).", "PBEsol+U single point with band energies, 2 runs (16 atoms, 196 k-points, spin-polarised): 12 s (bands at 34 k-points) and 33 s (bands at 308 k-points) on 16 vCPUs (AMD EPYC).", "PBEsol+U DFPT Γ-point phonons, permittivity and Born charges with their ground state (16 atoms, 108 k-points, further k-points of its own for the field's response, spin-polarised): 4.0 min on 16 vCPUs (Intel Xeon).", "Together these used 28 vCPU-hours."]}}